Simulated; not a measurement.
{"formula": "Ta2PtTe6", "space_group": "C2/m", "property": "relaxed structure and formation energy", "method": {"name": "r²SCAN+rVV10", "program": "our DFT code", "known_error": "On layered crystals in our tests, it missed measured formation enthalpies by 0.08 eV per atom and volumes by 1.9% on average. Its competing phases and elements may have used any of our builds. Put on one zero, their energies agreed within 0.13 meV per atom in nine of ten, but about one magnetic run in fifty ended in another state."}, "notes": ["A learned potential took the relaxation's first steps, and DFT finished it. No distortion of lower symmetry was looked for, except any that an order of spins or orbitals brings, so the crystal may be unstable against one.", "The values with spin–orbit coupling rest on a further run, with no atom moved. All the others leave it out. In our tests on six compounds, our DFT code and VASP differed by 0.01 eV per atom on average in the coupling's effect on the formation energy.", "The hull is built from a list of measured and predicted phases of these elements, in the same method. Most of those were relaxed by a learned potential and then loosely by DFT, which in a few left the potential's cell as it was.", "In our tests the cohesive energies of 22 transition metals missed by 0.4 eV per atom on average, and a compound carries its elements' errors in proportion.", "The states at the Fermi level are averaged over about 0.1 eV.", "A label such as Te1 counts that element's sites, in the structure's order.", "The formation energy is relative to fcc Pt, bcc Ta and trigonal Te.", "Our list of phases has no other structure of this formula, so none was compared."], "values": {"formation_energy_eV_per_atom": -0.38, "energy_above_hull_meV_per_atom": 47, "cohesive_energy_eV_per_atom": 4.58, "band_gap_eV": 0.0, "states_at_fermi_level_per_eV_per_atom": 0.23, "unenhanced_sommerfeld_coefficient_mJ_per_K2_per_mol_of_atoms": 0.53, "density_g_per_cm3": 8.88, "volume_Å3_per_atom": 27.48, "magnetic_order": "none", "formation_energy_with_spin_orbit_eV_per_atom": -0.364, "band_gap_with_spin_orbit_eV": 0.0, "states_at_fermi_level_with_spin_orbit_per_eV_per_atom": 0.22, "dimensions_of_bonding": 2, "is_polar": false, "nearest_neighbours_Å": {"Pt–Te": 2.62, "Ta–Te": 2.8}, "neighbours": {"Pt": "4 Te (2 at 2.62 and 2 at 2.63 Å) [PtTe₄ square]", "Ta": "7 Te at 2.80 to 2.95 Å, 2 Pt at 3.51 Å and 2 Ta at 3.59 Å", "Te1": "1 Pt at 2.63 Å and 2 Ta at 2.81 Å", "Te2": "1 Pt at 2.62 Å, 2 Ta at 2.80 Å and 1 Te at 3.38 Å", "Te3": "3 Ta (2 at 2.84 and 1 at 2.95 Å) and 3 Te (1 at 3.38 and 2 at 3.44 Å)"}, "shortest_distances_of_other_pairs_Å": {"Pt–Pt": 3.59}, "lowest_mixture_of_other_formulas": [{"formula": "TaTe2", "space_group": "C2/m", "share_of_atoms": 0.667, "formation_energy_eV_per_atom": -0.428, "structure_is_from": "the Materials Project"}, {"formula": "PtTe2", "space_group": "P-3m1", "share_of_atoms": 0.333, "formation_energy_eV_per_atom": -0.427, "structure_is_from": "the Materials Project"}], "energy_above_that_mixture_meV_per_atom": 47}, "structure": {"cell": {"a": 13.714, "b": 3.589, "c": 11.301, "beta": 117.19}, "sites": [["Pt", "2a", 0, 0, 0], ["Ta", "4i", 0.3261, 0, 0.7137], ["Te", "4i", 0.0009, 0, 0.2333], ["Te", "4i", 0.2146, 0, 0.1233], ["Te", "4i", 0.3375, 0, 0.4595]], "relaxed_in": "r²SCAN+rVV10", "before_relaxation": {"source": "a calculated one from the Open Quantum Materials Database", "space_group": "C2/m", "cell": {"a": 14.08, "b": 3.594, "c": 11.544, "beta": 119.11}, "sites": [["Pt", "2a", 0, 0, 0], ["Ta", "4i", 0.3278, 0, 0.7156], ["Te", "4i", 0.0005, 0, 0.2301], ["Te", "4i", 0.2155, 0, 0.1269], ["Te", "4i", 0.3355, 0, 0.4626]]}}, "notes_on_the_results": {"notes": ["Through its 4 Te, Pt shares edges with 4 Ta. Through its 7 Te, Ta shares faces with 2 Ta, and edges with 2 Pt and 2 Ta.", "The strongest bonds, judged by their lengths, form layers, and the shortest contact between those is Te–Te at 3.79 Å.", "No lower state came from starting with parallel spins.", "It has no gap, as the valence and conduction bands overlap, by at least 0.59 eV.", "With spin–orbit coupling it has no gap, as the valence and conduction bands overlap by at least 0.60 eV. Without it there is none, as they overlap by at least 0.59 eV. The two overlaps come from different k-points, so a change in them needn't all be the coupling's."]}, "run_times": {"relaxation_and_ground_state": ["The learned potential PET-MAD, first guess at the structure, which DFT may not use (9 atoms): 11 s on 4 vCPUs (AMD EPYC).", "Our DFT code, r²SCAN+rVV10 single point, 2 runs (9 atoms): 13 s (40 k-points, spin-polarised) and 15 s (144 k-points, light settings) on 4 vCPUs.", "Our DFT code, r²SCAN+rVV10 single point, 2 runs (9 atoms, 144 k-points, spin-polarised, light settings): 8 to 9 s each on 16 vCPUs (AMD EPYC).", "Our DFT code, r²SCAN+rVV10 relaxation, 2 runs (9 atoms): 23 s (225 k-points, 8 steps) and 24 s (400 k-points, 6 steps) on 16 vCPUs (AMD EPYC).", "Our DFT code, r²SCAN+rVV10 single point with band energies, 3 runs (9 atoms, 225 k-points): from 7 s (bands at 20 k-points) to 21 s (bands at 239 k-points) on 16 vCPUs (AMD EPYC), summing to 36 s.", "Our DFT code, r²SCAN+rVV10 single point with density of states (9 atoms, 108 k-points, 864-point k-mesh for the density of states): 16 s on 16 vCPUs (AMD EPYC).", "Our DFT code, r²SCAN+rVV10+SOC single point with density of states (9 atoms, 108 k-points, 864-point k-mesh for the density of states): 47 s on 16 vCPUs (AMD EPYC).", "Our DFT code, r²SCAN+rVV10+SOC single point with band energies (9 atoms, 108 k-points, bands at 12 k-points): 16 s on 16 vCPUs (AMD EPYC).", "Together these used 50 vCPU-minutes."]}}